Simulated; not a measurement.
{"material": "amorphous Zr₀.₆Zn₀.₄O₁.₆ on Si", "family": "amorphous insulators on silicon, germanium and other cubic channels", "design": {"channel": "Si", "host": "Zr", "guest": "Zn", "share": 0.4, "nitrogen": 0}, "what": "one cell of amorphous Zr₀.₆Zn₀.₄O₁.₆", "formula": "Zn17Zr25O67", "method": "Quenched from the melt with the learned potential PET-MAD, which also gave the vibrations, and relaxed with its cell in r²SCAN (our DFT code). The gap with vibrations is from one snapshot, so its difference from the gap at rest is noisy. A gap is at Γ. It passes over one filled level for every 20 anions, and up to as many empty ones that are spread over fewer than ten atoms. The optical permittivity is from r²SCAN in VASP.", "check_against_measurements": {"summary": "This method failed its check, against internal photoemission from one group on 12 channels and photoemission from seven groups on silicon. Between channels, a change in the insulator's conduction edge over the channel's valence edge was 0.68 eV off (root mean square), where 0.5 was allowed and predicting no change gives 0.70. A change of insulator was 0.69 eV off for electrons, against 0.64, and 0.87 for holes, against 0.92. Without silica, both were about twice as far off as predicting no change. Against internal photoemission, the conduction edges of insulators other than silica lay 0.5 eV too low on silicon, on average, and 0.5 eV too high on germanium. Barriers for holes were 0.7 eV too high on average, and Al₂O₃'s and HfO₂'s on silicon 0.9 to 2.3 eV too high. Nine of the alloy channels weren't compared, SiGe among them. The channel's gap, which the barrier for electrons subtracts, is unchecked, as are the density, the permittivity and the bonds.", "properties": {}}, "caveats": ["By our own rule, a cell is partly crystallised if its cations' strongest Bragg peak is over half a perfect crystal's. Glassy ones have 0.15 to 0.4 of it, and some lie between.", "The hybrid's gaps of these glasses can miss those of real films by about 2 eV either way. Silica's is 9.9 eV against a measured 8.9 (Afanas'ev and Stesmans, 2000)."], "quench_ps": 14.7, "partly_crystallised": false, "density_g_cm3": 5.333, "optical_permittivity_zz": 4.269, "gap_ev": {"r2scan": 3.852, "hse06": 5.034, "dielectric_dependent_pbe0": 5.628, "dielectric_dependent_pbe0_with_vibrations": 5.321}, "cations": {"Zn": {"anions_around": 4.176, "median_bond_angstrom": 2.005}, "Zr": {"anions_around": 6.24, "median_bond_angstrom": 2.116}}, "largest_force_left_ev_angstrom": 0.04, "structure_from_learned_potential": {"lattice_angstrom": [[11.083, 0.0, 0.0], [0.0, 11.083, 0.0], [0.0, 0.0, 11.083]], "sites_fractional": [["Zn", 0.7186, 0.7907, 0.6189], ["O", 0.6928, 0.0421, 0.4995], ["Zr", 0.6607, 0.0876, 0.6919], ["O", 0.2243, 0.4457, 0.2671], ["O", 0.5093, 0.5003, 0.7973], ["O", 0.0097, 0.8019, 0.6989], ["O", 0.7442, 0.4848, 0.1083], ["O", 0.2604, 0.7121, 0.1204], ["O", 0.4445, 0.5599, 0.5217], ["Zn", 0.1893, 0.8026, 0.7663], ["O", 0.4384, 0.8433, 0.4486], ["O", 0.4544, 0.6375, 0.3022], ["O", 0.8192, 0.6414, 0.6042], ["O", 0.6236, 0.0531, 0.1041], ["Zn", 0.3599, 0.9249, 0.5838], ["Zr", 0.1153, 0.6019, 0.2093], ["O", 0.2097, 0.6967, 0.3573], ["O", 0.5148, 0.6069, 0.0318], ["Zr", 0.7079, 0.1778, 0.9882], ["Zn", 0.544, 0.6963, 0.4815], ["Zr", 0.8064, 0.1661, 0.4454], ["O", 0.5572, 0.2515, 0.7077], ["O", 0.3416, 0.3972, 0.6777], ["O", 0.3551, 0.19, 0.1788], ["O", 0.9633, 0.6895, 0.1759], ["O", 0.3237, 0.1856, 0.8416], ["O", 0.0219, 0.5688, 0.3838], ["Zn", 0.8491, 0.6226, 0.0463], ["O", 0.9108, 0.3515, 0.4311], ["Zr", 0.4135, 0.0314, 0.8308], ["O", 0.148, 0.2129, 0.3467], ["O", 0.7947, 0.932, 0.703], ["O", 0.6429, 0.4444, 0.5912], ["O", 0.383, 0.415, 0.9982], ["Zr", 0.5686, 0.4294, 0.074], ["Zr", 0.8456, 0.728, 0.3224], ["Zr", 0.8125, 0.3627, 0.2336], ["O", 0.8677, 0.7444, 0.9013], ["O", 0.6274, 0.8261, 0.938], ["O", 0.8652, 0.421, 0.6975], ["O", 0.5991, 0.0752, 0.869], ["Zr", 0.3731, 0.4806, 0.3719], ["O", 0.7009, 0.31, 0.3812], ["Zn", 0.1862, 0.1285, 0.197], ["Zr", 0.9219, 0.0557, 0.1494], ["O", 0.8344, 0.9195, 0.2298], ["O", 0.8819, 0.176, 0.2788], ["O", 0.29, 0.9389, 0.7428], ["O", 0.2508, 0.7168, 0.6192], ["Zr", 0.4452, 0.0331, 0.1553], ["Zn", 0.9302, 0.9139, 0.5763], ["O", 0.4163, 0.3082, 0.4311], ["Zr", 0.088, 0.3789, 0.3959], ["Zr", 0.1626, 0.4192, 0.6893], ["Zn", 0.1177, 0.1168, 0.4991], ["O", 0.0666, 0.3228, 0.824], ["O", 0.9412, 0.5137, 0.9299], ["Zr", 0.3167, 0.5895, 0.9778], ["Zr", 0.0988, 0.6755, 0.5156], ["O", 0.2924, 0.95, 0.2284], ["Zn", 0.3531, 0.1456, 0.4043], ["O", 0.1083, 0.8475, 0.9178], ["O", 0.5613, 0.7194, 0.6754], ["Zr", 0.6974, 0.8863, 0.0868], ["Zr", 0.9438, 0.223, 0.7086], ["O", 0.8332, 0.9978, 0.9934], ["O", 0.0834, 0.2859, 0.5854], ["O", 0.9692, 0.7997, 0.4481], ["Zr", 0.02, 0.3751, 0.0164], ["Zn", 0.5867, 0.9416, 0.4043], ["O", 0.4808, 0.4135, 0.2315], ["O", 0.7316, 0.7204, 0.1628], ["Zn", 0.5506, 0.2566, 0.3027], ["O", 0.6895, 0.7881, 0.433], ["O", 0.5067, 0.0044, 0.662], ["O", 0.1558, 0.5116, 0.0495], ["Zr", 0.5839, 0.6754, 0.8546], ["Zn", 0.1563, 0.1653, 0.8856], ["Zr", 0.9025, 0.6067, 0.7718], ["Zn", 0.4895, 0.3478, 0.5804], ["Zn", 0.2106, 0.8881, 0.0537], ["Zn", 0.285, 0.341, 0.1226], ["O", 0.6605, 0.2751, 0.1496], ["O", 0.6072, 0.3229, 0.9292], ["O", 0.7797, 0.5554, 0.349], ["Zr", 0.7971, 0.4774, 0.5144], ["Zn", 0.4208, 0.3337, 0.8339], ["O", 0.7265, 0.5594, 0.8329], ["O", 0.0497, 0.5618, 0.6563], ["Zr", 0.3495, 0.7945, 0.2948], ["O", 0.7922, 0.22, 0.8263], ["O", 0.3927, 0.7062, 0.8516], ["O", 0.0865, 0.007, 0.1219], ["O", 0.7782, 0.2293, 0.6132], ["Zn", 0.5688, 0.6772, 0.1844], ["O", 0.2624, 0.0361, 0.4927], ["O", 0.8805, 0.2446, 0.0597], ["O", 0.9921, 0.419, 0.1999], ["O", 0.9549, 0.0866, 0.5466], ["Zr", 0.9484, 0.9006, 0.8503], ["O", 0.3642, 0.9734, 0.9975], ["O", 0.5062, 0.0842, 0.3315], ["Zr", 0.6877, 0.3845, 0.7622], ["Zr", 0.3822, 0.5949, 0.6925], ["O", 0.1483, 0.2448, 0.0479], ["O", 0.0168, 0.0812, 0.8063], ["O", 0.2074, 0.4784, 0.5008], ["O", 0.5228, 0.858, 0.1971], ["O", 0.2373, 0.5459, 0.8154]]}, "structure_after_r2scan": {"lattice_angstrom": [[11.201, 0.462, 0.448], [0.462, 11.254, -0.252], [0.448, -0.252, 11.071]], "sites_fractional": [["Zn", 0.7194, 0.8028, 0.6279], ["O", 0.7231, 0.0706, 0.4893], ["Zr", 0.6779, 0.1009, 0.681], ["O", 0.2015, 0.4555, 0.2902], ["O", 0.5129, 0.5058, 0.771], ["O", 0.0338, 0.835, 0.6569], ["O", 0.7057, 0.4745, 0.1359], ["O", 0.2405, 0.7156, 0.1294], ["O", 0.4555, 0.5472, 0.5174], ["Zn", 0.2288, 0.797, 0.777], ["O", 0.4096, 0.8375, 0.4649], ["O", 0.4429, 0.6291, 0.3001], ["O", 0.8389, 0.6589, 0.6257], ["O", 0.6214, 0.0189, 0.0763], ["Zn", 0.3706, 0.968, 0.5853], ["Zr", 0.1141, 0.6176, 0.2396], ["O", 0.1956, 0.6995, 0.381], ["O", 0.4972, 0.5983, 0.0232], ["Zr", 0.701, 0.1544, 0.9739], ["Zn", 0.5289, 0.7094, 0.5014], ["Zr", 0.8328, 0.1955, 0.4506], ["O", 0.5664, 0.2713, 0.6827], ["O", 0.333, 0.3807, 0.681], ["O", 0.358, 0.1712, 0.1922], ["O", 0.9545, 0.6779, 0.2007], ["O", 0.3416, 0.1557, 0.8506], ["O", 0.011, 0.565, 0.4223], ["Zn", 0.8411, 0.58, 0.1147], ["O", 0.9094, 0.3651, 0.4332], ["Zr", 0.4382, 0.9973, 0.8446], ["O", 0.1504, 0.2167, 0.3541], ["O", 0.7979, 0.9399, 0.6894], ["O", 0.6831, 0.4654, 0.5741], ["O", 0.3889, 0.3959, 0.9672], ["Zr", 0.5556, 0.4214, 0.0601], ["Zr", 0.8177, 0.7793, 0.3157], ["Zr", 0.7959, 0.3253, 0.2038], ["O", 0.858, 0.7729, 0.8846], ["O", 0.5934, 0.8369, 0.9157], ["O", 0.8703, 0.408, 0.7538], ["O", 0.5897, 0.0904, 0.8532], ["Zr", 0.3648, 0.4851, 0.3662], ["O", 0.698, 0.2966, 0.3671], ["Zn", 0.1849, 0.1217, 0.1999], ["Zr", 0.9221, 0.0476, 0.1319], ["O", 0.8252, 0.9179, 0.1964], ["O", 0.8978, 0.1644, 0.274], ["O", 0.3246, 0.924, 0.7451], ["O", 0.2426, 0.6912, 0.6344], ["Zr", 0.4494, 0.0015, 0.1635], ["Zn", 0.9241, 0.9327, 0.5519], ["O", 0.4405, 0.3206, 0.412], ["Zr", 0.0918, 0.3831, 0.4226], ["Zr", 0.1542, 0.4167, 0.7059], ["Zn", 0.1301, 0.1226, 0.508], ["O", 0.0737, 0.3144, 0.8392], ["O", 0.9374, 0.5295, 0.9606], ["Zr", 0.3103, 0.5745, 0.9831], ["Zr", 0.0876, 0.6797, 0.5497], ["O", 0.283, 0.959, 0.2603], ["Zn", 0.3484, 0.1719, 0.3837], ["O", 0.1067, 0.848, 0.9053], ["O", 0.5682, 0.73, 0.6732], ["Zr", 0.7301, 0.86, 0.022], ["Zr", 0.946, 0.227, 0.7262], ["O", 0.8448, 0.9931, 0.9719], ["O", 0.0751, 0.2981, 0.5954], ["O", 0.9427, 0.8097, 0.4277], ["Zr", 0.0508, 0.3942, 0.0209], ["Zn", 0.5864, 0.9743, 0.4525], ["O", 0.4265, 0.4142, 0.1954], ["O", 0.722, 0.7237, 0.135], ["Zn", 0.5629, 0.2221, 0.2961], ["O", 0.6712, 0.816, 0.4493], ["O", 0.5351, 0.0047, 0.6423], ["O", 0.1608, 0.5117, 0.076], ["Zr", 0.555, 0.6786, 0.8429], ["Zn", 0.1713, 0.1541, 0.888], ["Zr", 0.884, 0.5982, 0.8057], ["Zn", 0.5521, 0.3662, 0.5295], ["Zn", 0.2082, 0.8741, 0.0492], ["Zn", 0.3137, 0.3108, 0.105], ["O", 0.6318, 0.2583, 0.1352], ["O", 0.6384, 0.3252, 0.9141], ["O", 0.7664, 0.6085, 0.3515], ["Zr", 0.8253, 0.534, 0.4893], ["Zn", 0.4217, 0.2959, 0.8026], ["O", 0.709, 0.5704, 0.8426], ["O", 0.0412, 0.5671, 0.6906], ["Zr", 0.3369, 0.7983, 0.3131], ["O", 0.8039, 0.1561, 0.8128], ["O", 0.3654, 0.6906, 0.8494], ["O", 0.0936, 0.008, 0.1155], ["O", 0.788, 0.2512, 0.6258], ["Zn", 0.5637, 0.6697, 0.1741], ["O", 0.2898, 0.1014, 0.5254], ["O", 0.8583, 0.2126, 0.0566], ["O", 0.9473, 0.4121, 0.1761], ["O", 0.9686, 0.098, 0.5499], ["Zr", 0.9681, 0.9149, 0.8211], ["O", 0.3594, 0.9576, 0.0083], ["O", 0.5118, 0.0663, 0.3323], ["Zr", 0.6857, 0.3998, 0.7443], ["Zr", 0.3665, 0.5582, 0.6853], ["O", 0.1605, 0.245, 0.0561], ["O", 0.0412, 0.0814, 0.8068], ["O", 0.2092, 0.4794, 0.5228], ["O", 0.4882, 0.8327, 0.2017], ["O", 0.2227, 0.5289, 0.8367]]}, "run_times": ["r²SCAN and HSE06 on the channel's crystal in our DFT code (8 atoms): 26 s on 16 vCPUs (Intel Xeon).", "melt, quench and vibrations of the glass with PET-MAD, 6 runs (109 atoms): 2,096 to 2,521 s each on 4 vCPUs (AMD EPYC).", "r²SCAN relaxation of the glass in our DFT code, 6 runs (109 atoms): 171 to 1,187 s each on 16 vCPUs (AMD EPYC, Intel Xeon).", "levels of the glass in our DFT code, once with HSE06 and twice with dielectric-dependent PBE0, 6 runs (109 atoms): 314 to 492 s each on 16 vCPUs (AMD EPYC, Intel Xeon).", "melt and quench of the insulator on the channel with PET-MAD, 10 runs (221 atoms): 831 to 1,867 s each on 16 vCPUs (AMD EPYC, Intel Xeon).", "r²SCAN relaxation of the stack in our DFT code, 10 runs (221 atoms): 110 to 210 s each on 16 vCPUs (AMD EPYC, Intel Xeon)."]}